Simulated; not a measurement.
{"formula": "Ba6Zn7F26", "space_group": "C2/m", "property": "electric field gradients and quadrupole couplings", "method": {"name": "r²SCAN", "program": "dft", "known_error": "In our tests on 74 crystals, 83 quadrupole couplings of various elements lay typically 10% from the measured ones, and within 25% four times in five, though small ones can be far off."}, "notes": ["The gradients are for atoms at rest. Vzz is the tensor's principal value of largest size. A coupling is the size of eQVzz/h, for the isotope's tabulated quadrupole moment Q (Stone, IAEA, INDC(NDS)-0833, 2021). A site's number counts its element's sites in the structure's order.", "The remaining notes are on the crystal's structure and ground state.", "The gap of a halide in r²SCAN is typically 25 to 35% too narrow, by our tests."], "structure": {"cell": {"a": 19.324, "b": 5.913, "c": 12.292, "beta": 128.49}, "sites": [["Ba", "4i", 0.1415, 0, 0.4029], ["Ba", "4i", 0.1582, 0, 0.8991], ["Ba", "4i", 0.3542, 0, 0.8469], ["Zn", "2a", 0, 0, 0], ["Zn", "4h", 0, 0.2436, 0.5], ["Zn", "4i", 0.278, 0, 0.2896], ["Zn", "4i", 0.4842, 0, 0.2199], ["F", "4i", 0.0921, 0, 0.5773], ["F", "4i", 0.1276, 0, 0.1588], ["F", "4i", 0.3553, 0, 0.08], ["F", "4i", 0.388, 0, 0.6704], ["F", "4i", 0.4109, 0, 0.4222], ["F", "8j", 0.0131, 0.2332, 0.6767], ["F", "8j", 0.0203, 0.2496, 0.9087], ["F", "8j", 0.2429, 0.2625, 0.6184], ["F", "8j", 0.2453, 0.2695, 0.8491]], "relaxed_in": "r²SCAN", "starting_structure": "a measured one from the Crystallography Open Database"}, "values": {"sites": {"Ba1": {"Vzz_1e21_V_per_m2": -3.73, "asymmetry": 0.29, "isotope": "137Ba", "quadrupole_coupling_size_MHz": 21.3, "highest_NQR_line_MHz": 10.8}, "Ba2": {"Vzz_1e21_V_per_m2": 4.41, "asymmetry": 0.33, "isotope": "137Ba", "quadrupole_coupling_size_MHz": 25.2, "highest_NQR_line_MHz": 12.8}, "Ba3": {"Vzz_1e21_V_per_m2": -8.74, "asymmetry": 0.14, "isotope": "137Ba", "quadrupole_coupling_size_MHz": 49.9, "highest_NQR_line_MHz": 25.0}, "Zn1": {"Vzz_1e21_V_per_m2": -2.52, "asymmetry": 0.46, "Vzz_axis": "towards a neighbouring F", "isotope": "67Zn", "quadrupole_coupling_size_MHz": 7.44, "highest_NQR_line_MHz": 2.15}, "Zn2": {"Vzz_1e21_V_per_m2": -0.34, "asymmetry": 0.66, "Vzz_axis": "along b", "isotope": "67Zn", "quadrupole_coupling_size_MHz": 1.01, "highest_NQR_line_MHz": 0.283}, "Zn3": {"Vzz_1e21_V_per_m2": 4.29, "asymmetry": 0.13, "Vzz_axis": "towards a neighbouring F", "isotope": "67Zn", "quadrupole_coupling_size_MHz": 12.6, "highest_NQR_line_MHz": 3.78}, "Zn4": {"Vzz_1e21_V_per_m2": -5.22, "asymmetry": 0.55, "Vzz_axis": "towards a neighbouring F", "isotope": "67Zn", "quadrupole_coupling_size_MHz": 15.4, "highest_NQR_line_MHz": 4.39}, "F1": {"Vzz_1e21_V_per_m2": -4.57, "asymmetry": 0.25}, "F2": {"Vzz_1e21_V_per_m2": 5.88, "asymmetry": 0.04}, "F3": {"Vzz_1e21_V_per_m2": 5.99, "asymmetry": 0.36}, "F4": {"Vzz_1e21_V_per_m2": 5.05, "asymmetry": 0.38}, "F5": {"Vzz_1e21_V_per_m2": -7.95, "asymmetry": 0.7}, "F6": {"Vzz_1e21_V_per_m2": 5.56, "asymmetry": 0.47}, "F7": {"Vzz_1e21_V_per_m2": 6.56, "asymmetry": 0.1}, "F8": {"Vzz_1e21_V_per_m2": 5.01, "asymmetry": 0.04}, "F9": {"Vzz_1e21_V_per_m2": 4.92, "asymmetry": 0.16}}}, "ground_state": {"method": "r²SCAN", "program": "dft", "energy_above_hull_meV_per_atom": 0, "magnetic_order": "none"}, "run_times": {"this_property": ["r²SCAN single point with electric field gradients (39 atoms, 81 k-points): 27 s on 16 vCPUs (Intel Xeon)."]}}